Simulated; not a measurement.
{"subject": "Diffusion of one Bi adatom at an A step (with a square microfacet) of Ti(0001)", "series": ["Adatoms at an A step (with a square microfacet) of Ti(0001), in which the adatom changes", "Bi adatoms at an A step (with a square microfacet) of metals' close-packed faces, in which the substrate's metal changes"], "substrate": "The cell has Ti₁₀₈ and one adatom, in 8.70 × 20.62 Å at 90°, and is 25.1 Å high. It was cut from the hcp crystal (a = 2.901 Å in PBEsol, and r²SCAN+rVV10's c/a of 1.580), with close-packed rows along x, and its lowest 54 atoms are held. The slab is the vicinal (1 0 -1 8) face, whose straight steps have no kinks and lie only four or five rows apart. In PBEsol the slab's moments of over 0.3 μB are of both signs. The clean slab was relaxed in each semilocal method, also from one random shake, which found nothing lower by over 0.02 eV. No other reconstruction was tried, whatever the real face does.", "method": {"PBEsol": "Plane-wave PAW in the DFT code, with a cutoff of 420 eV (the middle of a smooth one), 4 × 2 k-points shifted off Γ, Gaussian smearing of 0.15 eV extrapolated to zero, and a dipole correction. Spin is collinear, with a free moment. Each site and saddle is converged to 0.03 eV/Å on DFT's own forces, and each saddle's DFT curvature along its path is negative or nearly zero, unless a doubt says otherwise. Forces had an SCF tolerance of 1e-6 eV an atom, which is looser than the default. Each energy had the default, and the program's search for lower electronic states. In a magnetic slab that search keeps the order of the slab's moments.", "r²SCAN+rVV10": "Converged in the same way at its own lattice constant (+0.9%), with a cutoff of 450 eV. PBEsol's points didn't give its barriers, so it had a search of its own, from those paths.", "RPBE": "Converged in the same way at its own lattice constant (+2.3%), with a cutoff of 420 eV. PBEsol's points didn't give its barriers, so it had a search of its own, from those paths.", "search": "The learned potential PET-MAD-S v1.6.0, corrected to this case's 43 PBEsol points, proposed the structures. From 20 unlike places it found 5 sites and traced 4 paths between sites, and 2 exchanges with one surface atom, of which DFT followed the lowest if it came within about 0.6 eV of the hops. Every energy here is DFT's, but which sites a saddle joins, and the stability of each point in other directions, rest on that corrected potential.", "left_out": "The energies have no zero-point or thermal part, and no spin–orbit coupling. The cell is neutral, and the surface has no defects but those named."}, "known_errors": ["Against 5 measured barriers along steps, r²SCAN+rVV10's median error is 35% (0.27 eV), and against 10 measured Ehrlich–Schwoebel barriers it is 0.15 eV (120% of their mean size), with 0.68 eV the worst. PBEsol's are 39% and 136%, and RPBE's 30% and 98%. Always guessing the median measured value would err by 18% and 0.05 eV (44%), so both miss our marks. It was noticed afterwards that one measured descent probably counts from a trap at the step's brink. Counted so, r²SCAN+rVV10's median error falls to 0.10 eV (85%), which still misses. Real steps have kinks, at which descent can be easier. On flat faces, mostly of metals, r²SCAN+rVV10's barriers have a median error of 26% against 87 measurements, which misses our mark of 20%.", "Against 26 measured adsorption energies of metal atoms, nearly all on metals, r²SCAN+rVV10's median error is 26% (0.53 eV; always guessing the measured median gives 15%), and it binds too strongly in 21. That misses our mark of 10%.", "A harder search from other starts, begun on another potential, was made for 7 random cases of this sort (1 slower one had not ended, and may do worse). It changed none of 27 barriers by over 0.03 eV, and 1 more had a value in only one of the searches. Rearranged structures are only met by chance, and it met one over 0.1 eV below the usual search's lowest in none of those cases.", "In 4 random cases at steps, one more layer with a finer k-mesh and more vacuum changed barriers by a mean of 0.02 eV (4% of their mean size) and at most 0.05 eV, and adsorption energies by a mean of 0.01 eV (1% or less of their mean size) and at most 0.01 eV. It changed one case's Ehrlich–Schwoebel barriers by more, from +0.09 to -0.06 eV by a hop, and from -0.07 to -0.16 by exchange. Wider terraces weren't tried. "], "meanings": "An adsorption energy is from the clean slab and the free atom, and is negative where the atom binds. The terrace's hop runs along the step, between the first and second rows behind the edge's own. A barrier for descending counts from the lowest site at the brink, or from the terrace's if the brink has none. An Ehrlich–Schwoebel barrier is the descent's saddle less that of the terrace's hop. In an exchange the adatom takes the place of an atom of the edge, and pushes it out to the step's foot. Exchange on the terrace and along the foot isn't covered, though on some (100) faces it is the terrace's easier move.", "energies_eV": {"barrier for hopping on the terrace": {"PBEsol": 0.028, "r²SCAN+rVV10": 0.043, "RPBE": 0.029}, "barrier for hopping along the step's foot": {"PBEsol": 0.202, "r²SCAN+rVV10": 0.217, "RPBE": 0.183}, "barrier for descending by a hop": {"PBEsol": 0.952, "r²SCAN+rVV10": 1.0, "RPBE": 0.874}, "Ehrlich–Schwoebel barrier, by a hop": {"PBEsol": 0.964, "r²SCAN+rVV10": 0.853, "RPBE": 0.781}, "barrier for descending by exchange": {"PBEsol": 0.08, "r²SCAN+rVV10": 0.206, "RPBE": 0.341}, "Ehrlich–Schwoebel barrier, by exchange": {"PBEsol": 0.092, "r²SCAN+rVV10": 0.059, "RPBE": 0.248}, "energy at the step's foot, from the terrace": {"PBEsol": -0.559, "r²SCAN+rVV10": -0.645, "RPBE": -0.501}, "adsorption energy at the step's foot": {"PBEsol": -5.036, "r²SCAN+rVV10": -4.775, "RPBE": -4.117}}, "agreement_between_methods": ["The barrier for hopping along the step's foot spans 0.034 eV among these 3 methods, or 17% of their mean size.", "The adsorption energy at the step's foot spans 0.919 eV among these 3 methods, or 20% of their mean size.", "Of descent by a hop and descent by exchange, descent by exchange is lower in PBEsol, r²SCAN+rVV10 and RPBE.", "They agree on the sign of each energy that more than one of them gives."], "rates_per_second": {"about": "At 25, 100, 250 and 400 °C, for crossing one copy of that saddle from the site that its barrier counts from, by transition-state theory with no tunnelling or recrossing. Every method takes PBEsol's prefactors, which treat the adatom alone, on a held slab, as a quantum harmonic oscillator. The prefactors haven't been checked against measurements, and an error of 0.1 eV in a barrier changes a rate 49-fold at 25 °C and 5.6-fold at 400 °C.", "hopping on the terrace": {"prefactor": "8.4e11, 8.4e11, 8.4e11, 8.4e11 (from vibrations of 0.8, 1.5 and 3.1 THz at the site, and 1.4 and 3.1 THz across the saddle)", "note": "The barrier is under 3 kT from 25 °C in PBEsol, r²SCAN+rVV10 and RPBE. The motion is then no longer by separate hops, and the rate is only a scale.", "PBEsol": "2.8e11, 3.5e11, 4.5e11, 5.2e11", "r²SCAN+rVV10": "1.6e11, 2.2e11, 3.2e11, 4.0e11", "RPBE": "2.7e11, 3.4e11, 4.4e11, 5.1e11", "fastest_over_slowest": "1.8, 1.6, 1.4, 1.3"}, "hopping along the step's foot": {"prefactor": "1.1e12, 1.1e12, 1.1e12, 1.1e12 (from vibrations of 1.1, 2.1 and 2.8 THz at the site, and 2.2 and 2.8 THz across the saddle)", "PBEsol": "4.2e8, 2.0e9, 1.2e10, 3.4e10", "r²SCAN+rVV10": "2.3e8, 1.3e9, 8.9e9, 2.6e10", "RPBE": "8.8e8, 3.7e9, 1.9e10, 4.7e10", "fastest_over_slowest": "3.8, 2.9, 2.1, 1.8"}, "descending by a hop": {"prefactor": "1.7e12, 1.7e12, 1.7e12, 1.7e12 (from vibrations of 1.3, 1.9 and 2.9 THz at the site, and 1.3 and 3.3 THz across the saddle)", "PBEsol": "1.4e-4, 2.4e-1, 1.1e3, 1.3e5", "r²SCAN+rVV10": "2.1e-5, 5.3e-2, 3.9e2, 5.5e4", "RPBE": "2.9e-3, 2.7e0, 6.5e3, 4.9e5", "fastest_over_slowest": "1.3e2, 50, 16, 8.8"}, "descending by exchange": {"prefactor": "8.4e11, 8.4e11, 8.4e11, 8.4e11 (assumed to be that for hopping on the terrace, so these rates may be tenfold off or more)", "note": "The barrier is under 3 kT from 100 °C in PBEsol. The motion is then no longer by separate hops, and the rate is only a scale.", "PBEsol": "3.7e10, 7.0e10, 1.4e11, 2.1e11", "r²SCAN+rVV10": "2.8e8, 1.4e9, 8.7e9, 2.4e10", "RPBE": "1.4e6, 2.1e7, 4.3e8, 2.3e9", "fastest_over_slowest": "2.6e4, 3.4e3, 3.3e2, 90"}}, "sites_and_saddles_in_PBEsol": {"terrace site": {"nearest_neighbours_A": "1 Ti at 2.76, 1 Ti at 2.86, 1 Ti at 3.09, 1 Ti at 3.21", "distance_beyond_the_edge's_row_A": -3.85, "height_over_the_edge's_row_A": 2.24, "most_displaced_atom_of_the_slab": "Ti, by 0.24 Å", "adatom's_Hirshfeld_moment_muB_along_the_top_layer's": 0.0, "change_in_the_work_function_eV": 0.04, "atoms_around_the_adatom_A": "Bi 0.00 0.00 0.00; Ti -0.87 -0.67 -2.54; Ti 0.75 2.05 -1.84; Ti 2.03 -0.60 -2.26; Ti -2.07 1.82 -1.65; Ti 0.65 -3.10 -2.73"}, "saddle on the terrace": {"energy_over_the_terrace_site_eV": 0.028, "nearest_neighbours_A": "1 Ti at 2.78, 2 Ti at 2.91", "distance_beyond_the_edge's_row_A": -3.63, "height_over_the_edge's_row_A": 2.24, "most_displaced_atom_of_the_slab": "Ti, by 0.27 Å", "adatom's_Hirshfeld_moment_muB_along_the_top_layer's": 0.01, "change_in_the_work_function_eV": 0.04, "adatom's_rough_share_of_the_motion_along_the_path": 0.75, "atoms_around_the_adatom_A": "Bi 0.00 0.00 0.00; Ti 0.01 1.91 -2.02; Ti -1.43 -0.84 -2.38; Ti 1.44 -0.84 -2.38; Ti -2.76 1.64 -1.70; Ti 2.78 1.64 -1.70"}, "site at the brink": {"energy_over_the_terrace_site_eV": 0.04, "nearest_neighbours_A": "1 Ti at 2.78, 1 Ti at 2.87, 1 Ti at 2.94, 1 Ti at 3.15", "distance_beyond_the_edge's_row_A": -0.8, "height_over_the_edge's_row_A": 2.0, "most_displaced_atom_of_the_slab": "Ti, by 0.83 Å", "adatom's_Hirshfeld_moment_muB_along_the_top_layer's": 0.0, "change_in_the_work_function_eV": 0.12, "atoms_around_the_adatom_A": "Bi 0.00 0.00 0.00; Ti -0.60 1.99 -1.84; Ti 1.19 -1.10 -2.36; Ti -1.67 -1.03 -2.19; Ti 2.41 1.16 -1.66; Ti -3.27 1.15 -1.69"}, "saddle of the descent by a hop": {"energy_over_the_terrace_site_eV": 0.992, "nearest_neighbours_A": "1 Ti at 2.64, 1 Ti at 2.88", "distance_beyond_the_edge's_row_A": 1.13, "height_over_the_edge's_row_A": 1.75, "most_displaced_atom_of_the_slab": "Ti, by 0.43 Å", "adatom's_Hirshfeld_moment_muB_along_the_top_layer's": 0.0, "change_in_the_work_function_eV": 0.19, "adatom's_rough_share_of_the_motion_along_the_path": 0.9, "atoms_around_the_adatom_A": "Bi 0.00 0.00 0.00; Ti -0.84 -0.86 -2.35; Ti 2.08 -0.56 -1.91; Ti 0.77 -2.96 -2.28; Ti -0.72 1.60 -3.49; Ti -3.58 -0.69 -1.86"}, "saddle of the descent by exchange": {"energy_over_the_terrace_site_eV": 0.12, "nearest_neighbours_A": "1 Ti at 2.79, 1 Ti at 2.86, 1 Ti at 2.91, 1 Ti at 3.04", "distance_beyond_the_edge's_row_A": -0.52, "height_over_the_edge's_row_A": 1.65, "most_displaced_atom_of_the_slab": "Ti, by 1.38 Å, with its neighbours 1 Ti at 2.26 Å", "adatom's_Hirshfeld_moment_muB_along_the_top_layer's": 0.0, "change_in_the_work_function_eV": 0.07, "adatom's_rough_share_of_the_motion_along_the_path": 0.33, "atoms_around_the_adatom_A": "Bi 0.00 0.00 0.00; Ti 0.64 2.20 -1.60; Ti -1.29 -1.57 -2.01; Ti 1.61 -1.39 -1.98; Ti -2.61 0.78 -1.37; Ti 3.14 0.83 -1.37; Ti -1.05 0.63 -3.53; Ti 1.77 0.67 -3.70"}, "site at the step's foot": {"energy_over_the_terrace_site_eV": -0.559, "nearest_neighbours_A": "1 Ti at 2.85, 2 Ti at 2.98, 1 Ti at 3.08, 1 Ti at 3.09", "distance_beyond_the_edge's_row_A": 2.85, "height_over_the_edge's_row_A": 0.24, "most_displaced_atom_of_the_slab": "Ti, by 0.13 Å", "adatom's_Hirshfeld_moment_muB_along_the_top_layer's": 0.0, "change_in_the_work_function_eV": 0.06, "atoms_around_the_adatom_A": "Bi 0.00 0.00 0.00; Ti 0.00 2.00 -2.04; Ti 1.42 -0.57 -2.55; Ti -1.42 -0.57 -2.55; Ti -1.40 -2.61 -0.86; Ti 1.40 -2.61 -0.87; Ti 2.91 1.96 -1.95; Ti -2.91 1.96 -1.96"}, "saddle along the step's foot": {"energy_over_the_terrace_site_eV": -0.357, "nearest_neighbours_A": "1 Ti at 2.83, 1 Ti at 2.90, 2 Ti at 3.02", "distance_beyond_the_edge's_row_A": 2.98, "height_over_the_edge's_row_A": 0.16, "most_displaced_atom_of_the_slab": "Ti, by 0.21 Å", "adatom's_Hirshfeld_moment_muB_along_the_top_layer's": 0.01, "change_in_the_work_function_eV": 0.07, "adatom's_rough_share_of_the_motion_along_the_path": 0.89, "atoms_around_the_adatom_A": "Bi 0.00 0.00 0.00; Ti 0.00 -0.82 -2.71; Ti 0.00 -2.77 -0.88; Ti -1.43 1.84 -1.93; Ti 1.43 1.83 -1.93; Ti 2.85 -0.67 -2.42; Ti -2.85 -0.67 -2.42; Ti -2.88 -2.88 -0.78; Ti 2.88 -2.88 -0.78"}}, "clean_surface": {"work_function_eV": {"PBEsol": 4.03, "r²SCAN+rVV10": 3.87, "RPBE": 3.72}, "largest_Hirshfeld_moment_of_an_atom_muB": {"PBEsol": 0.54, "r²SCAN+rVV10": 1.8, "RPBE": 1.23}}, "free_atom": {"moment_muB": {"PBEsol": 3.0, "r²SCAN+rVV10": 3.0, "RPBE": 3.0}}, "run_times": ["r²SCAN+rVV10 relaxation of a bulk metal in the DFT code (2 atoms): 12 s on 8 vCPUs (AMD EPYC).", "r²SCAN+rVV10 relaxation of a clean slab (108 atoms): 258 s on one H100.", "PBEsol relaxation of a bulk metal in the DFT code (2 atoms): 9 s on 8 vCPUs (AMD EPYC).", "PBEsol relaxation of a clean slab (108 atoms): 36 s on one H100.", "PBEsol relaxation of a clean slab (108 atoms): 3,318 s on 16 vCPUs (Intel Xeon 6975P-C).", "search for sites and paths on the learned potential PET-MAD-S v1.6.0 (109 atoms): 525 s on 8 vCPUs (AMD EPYC).", "PBEsol single points that steer the search in the DFT code, 9 runs (109 atoms): 36 to 88 s each on one H100.", "search for sites and paths on the learned potential PET-MAD-S v1.6.0, corrected to the DFT points so far, 12 runs (109 atoms): 248 to 2,098 s each on 8 vCPUs (AMD EPYC, Intel Xeon).", "PBEsol points that settle a minimum, and its search for lower states, in the DFT code, 4 runs (109 atoms): 94 to 157 s each on one H100.", "PBEsol points that settle a saddle, and its search for lower states, in the DFT code, 5 runs (109 atoms): 91 to 128 s each on one H100.", "PBEsol single point of a clean slab, with the search for lower states, in the DFT code (108 atoms): 70 s on one H100.", "PBEsol states of a free atom in the DFT code (1 atoms): 13 s on 8 vCPUs (AMD EPYC).", "PBEsol single points for the adatom's vibrations in the DFT code, 6 runs (109 atoms): 61 to 81 s each on one H100.", "r²SCAN+rVV10 single point of a clean slab, with the search for lower states, in the DFT code (108 atoms): 91 s on one H100.", "r²SCAN+rVV10 states of a free atom in the DFT code (1 atoms): 44 s on 8 vCPUs (AMD EPYC).", "r²SCAN+rVV10 points that settle a minimum, and its search for lower states, in the DFT code, 8 runs (109 atoms): 80 to 134 s each on one H100.", "r²SCAN+rVV10 points that settle a saddle, and its search for lower states, in the DFT code, 13 runs (109 atoms): 67 to 209 s each on one H100.", "r²SCAN+rVV10 single points that steer the search in the DFT code, 14 runs (109 atoms): 19 to 63 s each on one H100.", "search for sites and paths on the learned potential PET-MAD-S v1.6.0, corrected to the DFT points so far, 2 runs (109 atoms): 592 to 929 s each on 16 vCPUs (AMD EPYC).", "RPBE relaxation of a bulk metal in the DFT code (2 atoms): 9 s on 8 vCPUs (AMD EPYC).", "RPBE relaxation of a clean slab, 2 runs (108 atoms): 24 to 63 s each on one H100.", "RPBE single point of a clean slab, with the search for lower states, in the DFT code (108 atoms): 40 s on one H100.", "RPBE states of a free atom in the DFT code (1 atoms): 14 s on 8 vCPUs (AMD EPYC).", "RPBE points that settle a minimum, and its search for lower states, in the DFT code, 4 runs (109 atoms): 59 to 122 s each on one H100.", "RPBE points that settle a saddle, and its search for lower states, in the DFT code, 6 runs (109 atoms): 67 to 124 s each on one H100.", "RPBE single points that steer the search in the DFT code, 3 runs (109 atoms): 18 to 27 s each on one H100."]}